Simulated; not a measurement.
{"formula": "La3Au3Sb4", "space_group": "I-43d", "property": "lattice thermal conductivity", "of": {"temperature_K": 300}, "method": {"name": "the phonons' Boltzmann equation with three-phonon, four-phonon and isotope scattering, and wave-like tunnelling between branches, on forces from r²SCAN+rVV10", "program": "The DFT code, phono3py 4.13 and FourPhonon 1.3, with our own scripts for the force constants and the isotopes' scattering", "known_error": "In our test of r²SCAN near 300 K on 44 crystals that are bonded in three dimensions, it lay typically 13% above single crystals' measured values and 50% above polycrystals', and one in ten was off by a factor of 2. Our tests used an earlier version of our scripts."}, "notes": ["The crystal is taken as perfectly ordered, and any mixing of its elements on one kind of site, as in a solid solution, would usually lower the conductivity, and greatly if their masses differ widely.", "The conductivity is a mean over directions, for the perfect lattice as it is at 0 K, whether or not that survives to this temperature.", "The force constants were fitted to the forces in 50 randomly displaced supercells, with Born charges found by perturbation theory with r²SCAN.", "The strongest bonds set the cubic forces' share, which says little of a loosely held atom.", "The carriers' medians are weighted by the heat that each mode carries, and that of the free path needn't be the product of the other two. These medians follow whichever modes still carry the heat, so more scattering can raise them.", "Branches are counted from the lowest at each wavevector.", "The phonons' mesh has 343 wavevectors, and a listed mode's share of the heat is that of all its equivalent wavevectors together. The modes nearest Γ also stand for the longer waves that the mesh misses, so their shares, and those of the lowest frequencies, depend on the mesh.", "Tunnelling between branches is in the conductivity, and is left out of the shares of the heat and of the medians.", "The grains' walls are taken to scatter every phonon.", "Wavevectors q are in the reciprocal axes of the conventional cell.", "The values leave out spin–orbit coupling.", "The remaining notes are on the crystal's structure and ground state.", "Without spin–orbit coupling, a narrow gap in r²SCAN+rVV10 of a compound of Sb, Te, Hg or Tl can be too wide as well as too narrow.", "With spin–orbit coupling a gap in r²SCAN+rVV10 is usually too narrow, so it needn't be nearer the real one than the gap without."], "caution": "The crystal's structure or ground state is in some doubt; see the notes after the results.", "values": {"conductivity_W_per_m_K": 1.7, "isotopically_pure_conductivity_W_per_m_K": 1.8, "conductivity_in_100_nm_grains_W_per_m_K": 1.1, "frequency_below_which_heat_is_carried_in_100_nm_grains_cm-1": {"50%": 34, "90%": 92}, "percent_of_heat_by_the_lowest_three_branches_in_100_nm_grains": 77, "lattice_thermal_diffusivity_mm2_per_s": 1.1, "isochoric_heat_capacity_MJ_per_m3_K": 1.55, "heat_carriers": {"median_free_path_nm": null, "median_speed_km_per_s": 2.0, "median_lifetime_ps": null, "percent_of_heat_capacity_that_carries_half_the_heat": null}, "frequency_below_which_heat_is_carried_cm-1": {"50%": 27, "90%": 56}, "percent_of_heat_by_frequency_cm-1": {"0 to 20": 22, "20 to 30": 32, "30 to 40": 19, "40 to 50": 14, "50 to 60": 3, "60 to 70": 3, "70 to 80": 0, "80 to 90": 0, "90 to 100": 2, "over 100": 5}, "percent_of_heat_by_branch": {"1": 30, "2": 22, "3": 34, "4": 1, "5": 0, "6": 0, "7 to 60": 13}, "modes_that_carry_the_most_heat": [{"branch": 3, "at": "q = (1/7, 1/7, 0)", "equivalent_wavevectors": 12, "frequency_cm-1": 25, "speed_km_per_s": 3.6, "lifetime_ps": null, "percent_of_heat": null}, {"branch": 1, "at": "q = (1/7, 1/7, 0)", "equivalent_wavevectors": 12, "frequency_cm-1": 13, "speed_km_per_s": 2.0, "lifetime_ps": null, "percent_of_heat": null}, {"branch": 3, "at": "q = (2/7, 1/7, 1/7)", "equivalent_wavevectors": 24, "frequency_cm-1": 42, "speed_km_per_s": 3.2, "lifetime_ps": null, "percent_of_heat": null}, {"branch": 2, "at": "q = (1/7, 1/7, 0)", "equivalent_wavevectors": 12, "frequency_cm-1": 14, "speed_km_per_s": 2.1, "lifetime_ps": null, "percent_of_heat": null}, {"branch": 3, "at": "q = (2/7, 0, 0)", "equivalent_wavevectors": 6, "frequency_cm-1": 34, "speed_km_per_s": 3.4, "lifetime_ps": null, "percent_of_heat": null}, {"branch": 1, "at": "q = (2/7, 1/7, 1/7)", "equivalent_wavevectors": 24, "frequency_cm-1": 23, "speed_km_per_s": 1.8, "lifetime_ps": null, "percent_of_heat": null}, {"branch": 2, "at": "q = (2/7, 1/7, 1/7)", "equivalent_wavevectors": 24, "frequency_cm-1": 23, "speed_km_per_s": 1.9, "lifetime_ps": null, "percent_of_heat": null}, {"branch": 1, "at": "q = (3/7, 2/7, 1/7)", "equivalent_wavevectors": 48, "frequency_cm-1": 33, "speed_km_per_s": 1.5, "lifetime_ps": null, "percent_of_heat": null}], "heat_capacity_weighted_anharmonic_linewidth_percent_of_frequency": 1.5, "cubic_forces_at_classical_thermal_displacements_percent_of_harmonic": 19, "four_phonon_percent_of_heat_carrying_phonons_scattering": 4, "tunnelling_percent_of_conductivity": 8}, "structure": {"cell": {"a": 10.158}, "sites": [["La", "12a", 0.375, 0, 0.25], ["Au", "12b", 0.875, 0, 0.25], ["Sb", "16c", 0.0846, 0.0846, 0.0846]], "relaxed_in": "r²SCAN+rVV10", "starting_structure": "a calculated one from the Materials Project"}, "ground_state": {"method": "r²SCAN+rVV10", "program": "dft", "energy_above_hull_meV_per_atom": 0, "magnetic_order": "none"}, "notes_on_the_results": {"notes": ["The isotopes' scattering is by Tamura's formula, with each atom's density of modes from our own sum over 16,666 wavevectors, in place of phono3py's widths. The Boltzmann equation's time includes two further solutions that were made as checks.", "The conductivity may not be converged, since the mesh of phonons has only 343 wavevectors.", "In a piezoelectric crystal single modes' lifetimes are sensitive to the dynamical quadrupoles, which are left out. So the listed modes have no lifetimes or shares of the heat, and only the speed is given for the carriers.", "The conductivity would be 4% higher without four-phonon scattering, and unchanged in the relaxation-time approximation.", "Our own correction for the longest sound waves, which phono3py's mesh samples poorly, gives 18% of the conductivity.", "Tunnelling isn't calculated again for the mean values without four-phonon scattering, with one isotope of each element and in grains, but is held at 0.14 W/(m K).", "By the fitted force constants, the lowest optical mode at Γ is 50 cm⁻¹, with 68% of its kinetic energy on Au and 23% on La; and the lowest mode of the waves that double the cell, at N, is 40 cm⁻¹, moving the atoms mostly across the wavevector, with 51% of its kinetic energy on Au, 27% on La and 22% on Sb.", "A separate calculation of its harmonic spectrum, by frozen waves, found no imaginary mode at its own wavevectors.", "The remaining notes are on the crystal's structure and ground state.", "The ground state's band edges weren't searched for again with spin–orbit coupling, so its gap with that may be too wide."]}, "run_times": {"this_property": ["Drawing of randomly displaced supercells: 2 s on 4 vCPUs (AMD EPYC).", "r²SCAN+rVV10 single point, 54 runs: from 19 s (60 atoms, 4 k-points) to 2.7 min (100 atoms, 12 k-points) on 16 vCPUs (AMD EPYC), summing to 40 min.", "r²SCAN DFPT permittivity and Born charges with their ground state (20 atoms, 4×4×4 k-mesh, further k-points of its own for the field's response): 2.8 min on 16 vCPUs (AMD EPYC).", "phono3py and FourPhonon, phonon Boltzmann transport with three-phonon scattering and randomly sampled four-phonon processes, after a fit of force constants to given forces (20 atoms, 343 three-phonon q-points): 2.2 min on 16 vCPUs (AMD EPYC).", "Together these used 12 vCPU-hours."]}}